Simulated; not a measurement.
{"title": "Infrared bands before and after a step. First ligand exchange, on amorphous InGaZnO₄ with 6.9 OH per nm²: WF₆ binds at O–H and loses F as HF", "sort": "first ligand exchange", "process": "Steps of this sort occur in a precursor's half-cycle of atomic layer deposition. These molecules and this surface are one of many combinations that were calculated for comparison, and need not be a working process.", "equation": "O–H* + WF₆ → O–WF₅* + HF", "notation": "A star marks what is bound to the surface.", "surface": "amorphous InGaZnO₄ with 6.9 OH per nm²", "molecules": ["WF₆, tungsten hexafluoride", "HF, hydrogen fluoride"], "series": [{"series": "on several surfaces: WF₆ binds at X–H and loses F as HF", "what_changes": "the surface", "here": "amorphous InGaZnO₄ with 6.9 OH per nm²"}], "method": {"structures": "The slab was cut from a glass that the learned potential PET-MAD-S 1.6 quenched from the melt, and that r²SCAN+rVV10 relaxed to zero stress. Its lower part is held, and carries three split water molecules. That potential placed the water, and annealed the slab, and r²SCAN+rVV10 then chose among several forms. This is one patch of 1.2 nm² of one glass, whose sites differ from each other and from other patches'. A learned potential (or in a few steps a rule) proposed the step's product, and r²SCAN+rVV10 in our DFT code relaxed it and the surface before the step. Lower forms may exist. The periodic cell is 10.83 by 10.76 Å at 88°, with about 10 Å of vacuum along z. For this record each method relaxed all but the 49 held atoms again, in that same cell, by our quasi-Newton optimiser on VASP's forces, to 0.015 eV/Å unless a doubt says otherwise.", "dft": "Plane-wave PAW DFT in VASP 6.6.1, with a cutoff of 520 eV, the Γ point alone, Gaussian smearing of 0.01 eV, a dipole correction, and no spin unless a note says so. A value is r²SCAN+rVV10's unless it names another method.", "vibrations": "Each method's force constants are from central differences of its forces, at ±0.03 Å, or ±0.015 Å for an H on C, N, O, F or another H. Only the atoms whose positions are listed move: the added and the reacting groups, some other groups whose bond to H the step stretches, shortens or turns, and some of the atoms that hold them. The others are held in place, and atoms that a translation of the slab relates share their constants.", "bands": "A band gathers nearby modes with one assignment, and gives their summed intensity and their mean wavenumber, weighted by the intensities of r²SCAN+rVV10's modes. Another method's modes, and those with every moving H replaced by D, are matched by overlap, and left out where that is poor. Modes under 300 cm⁻¹ aren't given, nor the slab's own, nor most that are dark because like groups move out of phase. A band's coupling is the kinetic energy that the held neighbours would have as free masses, as a share of its own. It's stated from 4%, where the band is less sure, and the band is left out from 8%, or from 30% for a ligand's own motion. Some that are given still lie among the slab's own phonons, and would mix with them.", "assignments": "Our code makes the assignments, by each bond's share of the potential energy and the bends' kinetic energies. Shares are rough for bends, and for bonds in a ring or a bridge, so a name with a share under half is unsure too. “On” lists a group's bonded neighbours, and a dash says nothing of a bond's order. Symmetric and antisymmetric compare a bridge's bonds to like atoms, and otherwise the like bonds of the atom that is named first. A skeletal bend changes the directions of the named atom's bonds to heavy atoms. Its share is scaled down above 1100 cm⁻¹, where such motion is mostly recoil. A group is called hydrogen-bonded if its H points towards a C, N, O or F within 2.2 Å, and weakly so within 2.6 Å. Those limits are 2.3 and 2.9 Å for a heavier chalcogen or halogen, and 1.8 and 2.05 Å for a hydride. A force constant is the Cartesian one between the bond's two atoms, along the bond, and not a valence one.", "intensities": "An intensity is the usual double-harmonic one, per mole of cells, for only the named directions of the field. The normal one is from the slope of the whole cell's dipole, so it includes the slab's screening, and is that for a field in the vacuum. That slope is found from the forces in fields of ±0.1 V/Å in PBEsol, and otherwise from the displacements. The in-plane one sums both directions, from PBEsol's Born charges by perturbation theory, with no dipole correction. These are rough on so few k-points, and what their sum misses zero by is taken off the slab's own heavy atoms.", "anharmonicity": "“With anharmonicity” is an estimate for stretches of H, which takes each bond as a Morse oscillator whose exponent is from DFT's forces at ±0.06 Å, with one exponent for all of a carbon's H. It's rough for hydrogen-bonded groups."}, "known_errors": ["Against 27 measured bands of groups on oxides and nitrides, mostly as powders or films, r²SCAN+rVV10's wavenumbers (with anharmonicity for stretches of H, and otherwise harmonic) are a median 1.5% off, or 27 cm⁻¹, with 11 too high. 25 are within 6%, and the worst is 9% off. Of 24 differences of 20 cm⁻¹ or more between like bands, 19 have the right sign, and their median error is 60%. 2 more measured bands couldn't be matched with a calculated one. 1 hadn't finished, and couldn't turn the verdict. That missed our marks, which were a median of 2.5%, nine in ten within 6%, four signs in five, and differences to 50%.", "Intensities weren't checked on surfaces. In 21 measured bands of 8 small gases, r²SCAN+rVV10's are a median 18% off, and lie between 0.7 and 1.6 times the measured ones, which are themselves unsure by 10 to 20%.", "The former's intensities of over 10 km/mol changed by a median of under 1% (at most 87%).", "The former's intensities of over 10 km/mol changed by a median 3% (at most 25%).", "Wavenumbers are unscaled, and are for this one structure at rest, with its periodic images moving in phase. Overtones, Fermi resonances, line widths, temperature, other conformers and sites, and coupling to groups that are held are all left out."], "before_the_step": {"moving_atoms": "Ga₂H₅O₅", "modes_given": "16 of 36", "bands": [{"assignment": "O–H stretch of OH on Ga", "at": "O97", "modes": 1, "harmonic_per_cm": {"r²SCAN+rVV10": 3814, "rev-vdW-DF2": 3670, "PBEsol": 3717}, "with_anharmonicity_per_cm": 3628, "harmonic_with_D_per_cm": 2776, "bond_Å": {"r²SCAN+rVV10": 0.961, "rev-vdW-DF2": 0.973, "PBEsol": 0.971}, "force_constant_eV_per_Å2": 50.2}, {"assignment": "O–H stretch of OH on Ga and In", "at": "O76", "modes": 1, "harmonic_per_cm": {"r²SCAN+rVV10": 3772, "rev-vdW-DF2": 3644, "PBEsol": 3670}, "with_anharmonicity_per_cm": 3586, "harmonic_with_D_per_cm": 2746, "bond_Å": {"r²SCAN+rVV10": 0.965, "rev-vdW-DF2": 0.975, "PBEsol": 0.975}, "force_constant_eV_per_Å2": 48.9}, {"assignment": "O–H stretch of OH on two Zn", "at": "O61", "modes": 1, "harmonic_per_cm": {"r²SCAN+rVV10": 3762, "rev-vdW-DF2": 3507, "PBEsol": 3642}, "with_anharmonicity_per_cm": 3573, "harmonic_with_D_per_cm": 2739, "bond_Å": {"r²SCAN+rVV10": 0.965, "rev-vdW-DF2": 0.982, "PBEsol": 0.976}, "force_constant_eV_per_Å2": 48.8}, {"assignment": "O–H stretch of weakly hydrogen-bonded OH on Ga", "at": "O66", "modes": 1, "harmonic_per_cm": {"r²SCAN+rVV10": 3688, "rev-vdW-DF2": 3661, "PBEsol": 3478}, "with_anharmonicity_per_cm": 3491, "harmonic_with_D_per_cm": 2685, "normal_intensity_km_per_mol": {"r²SCAN+rVV10": 0.9, "rev-vdW-DF2": 6.0, "PBEsol": 0.0}, "bond_Å": {"r²SCAN+rVV10": 0.969, "rev-vdW-DF2": 0.974, "PBEsol": 0.985}, "force_constant_eV_per_Å2": 47.1, "hydrogen_bond": "2.21 Å from H to O"}, {"assignment": "O–H stretch of hydrogen-bonded OH on Ga and In", "at": "O103", "modes": 1, "harmonic_per_cm": {"r²SCAN+rVV10": 3369, "rev-vdW-DF2": 3225, "PBEsol": 3112}, "with_anharmonicity_per_cm": 3111, "harmonic_with_D_per_cm": 2458, "bond_Å": {"r²SCAN+rVV10": 0.983, "rev-vdW-DF2": 0.995, "PBEsol": 1.003}, "force_constant_eV_per_Å2": 40.0, "hydrogen_bond": "1.81 Å from H to O"}, {"assignment": "bend of OH on Ga and In", "at": "O103", "modes": 1, "harmonic_per_cm": {"r²SCAN+rVV10": 1052, "rev-vdW-DF2": 1042, "PBEsol": 1073}, "harmonic_with_D_per_cm": 778}, {"assignment": "bend of OH on Ga", "at": "O66", "modes": 1, "harmonic_per_cm": {"r²SCAN+rVV10": 987, "rev-vdW-DF2": 872, "PBEsol": 1018}, "harmonic_with_D_per_cm": 732}, {"assignment": "bend of OH on Ga and In", "at": "O76", "modes": 1, "harmonic_per_cm": {"r²SCAN+rVV10": 947, "rev-vdW-DF2": 918, "PBEsol": 922}, "harmonic_with_D_per_cm": 714}, {"assignment": "bend of OH on Ga", "at": "O97", "modes": 1, "harmonic_per_cm": {"r²SCAN+rVV10": 826, "rev-vdW-DF2": 824, "PBEsol": 813}}, {"assignment": "bend of OH on Ga and In", "at": "O103", "share_percent": 79, "mixed_with": "bend of OH on two Zn (18%)", "modes": 1, "harmonic_per_cm": {"r²SCAN+rVV10": 800, "rev-vdW-DF2": 797, "PBEsol": 837}, "harmonic_with_D_per_cm": 589, "normal_intensity_km_per_mol": {"r²SCAN+rVV10": 2.0, "rev-vdW-DF2": 1.4, "PBEsol": 0.7}}, {"assignment": "bend of OH on two Zn", "at": "O61", "modes": 1, "harmonic_per_cm": {"r²SCAN+rVV10": 766, "PBEsol": 762}, "harmonic_with_D_per_cm": 567, "normal_intensity_km_per_mol": {"r²SCAN+rVV10": 1.8, "PBEsol": 0.6}}, {"assignment": "Ga–O stretch of OH on Ga", "at": "O66", "modes": 1, "harmonic_per_cm": {"r²SCAN+rVV10": 683, "rev-vdW-DF2": 641, "PBEsol": 669}, "harmonic_with_D_per_cm": 668, "bond_Å": {"r²SCAN+rVV10": 1.789, "rev-vdW-DF2": 1.807, "PBEsol": 1.785}, "force_constant_eV_per_Å2": 19.8}, {"assignment": "Ga–O stretch of OH on Ga", "at": "O97", "share_percent": 49, "mixed_with": "bend of OH on two Zn (39%)", "modes": 2, "harmonic_per_cm": {"r²SCAN+rVV10": 618, "rev-vdW-DF2": 630, "PBEsol": 615}, "range_per_cm": [616, 635], "by_field_per_cm": {"normal": 623, "in_plane": 616}, "bond_Å": {"r²SCAN+rVV10": 1.824, "rev-vdW-DF2": 1.84, "PBEsol": 1.829}, "force_constant_eV_per_Å2": 16.5}, {"assignment": "torsion of OH on Ga", "at": "O66", "modes": 1, "harmonic_per_cm": {"r²SCAN+rVV10": 522, "PBEsol": 576}, "harmonic_with_D_per_cm": 381}, {"assignment": "bend of OH on Ga and In", "at": "O76", "coupling_percent": 8, "modes": 1, "harmonic_per_cm": {"r²SCAN+rVV10": 392, "rev-vdW-DF2": 393, "PBEsol": 406}, "harmonic_with_D_per_cm": 316}], "strongest_left_out_for_their_coupling": ["Ga–O stretch of OH on Ga and In", "In–O stretch of OH on Ga and In", "symmetric Zn–O stretch of OH on two Zn", "antisymmetric Zn–O stretch of OH on two Zn"], "agreement": "rev-vdW-DF2's wavenumbers lie a mean 3.0% below r²SCAN+rVV10's, and it agrees on the order of 14 of 17 pairs of bands 20 to 200 cm⁻¹ apart. PBEsol's wavenumbers lie a mean 0.4% below r²SCAN+rVV10's, and it agrees on the order of 24 of 25 pairs of bands 20 to 200 cm⁻¹ apart.", "positions_Å": "O61 2.92 8.69 14.49; O66 -3.80 6.14 16.31; O76 -6.91 13.94 15.05; Ga81 -2.38 6.41 15.26; Ga83 -3.80 9.19 14.31; O97 -4.76 9.06 15.86; H98 -4.84 9.90 16.33; H99 3.40 8.76 15.33; H102 -4.26 6.99 16.42; O103 1.30 6.62 13.59; H104 1.86 7.29 14.05; H105 -6.82 14.70 15.63"}, "after_the_step": {"moving_atoms": "Ga₂WH₄O₅F₅", "modes_given": "20 of 51", "bands": [{"assignment": "O–H stretch of hydrogen-bonded OH on two Zn", "at": "O61", "modes": 1, "harmonic_per_cm": {"r²SCAN+rVV10": 3700, "rev-vdW-DF2": 3553, "PBEsol": 3525}, "with_anharmonicity_per_cm": 3499, "harmonic_with_D_per_cm": 2695, "bond_Å": {"r²SCAN+rVV10": 0.967, "rev-vdW-DF2": 0.979, "PBEsol": 0.982}, "force_constant_eV_per_Å2": 47.2, "hydrogen_bond": "1.93 Å from H to F"}, {"assignment": "O–H stretch of weakly hydrogen-bonded OH on Ga and W", "at": "O66", "modes": 1, "harmonic_per_cm": {"r²SCAN+rVV10": 3647, "rev-vdW-DF2": 3522, "PBEsol": 3515}, "with_anharmonicity_per_cm": 3447, "harmonic_with_D_per_cm": 2656, "bond_Å": {"r²SCAN+rVV10": 0.971, "rev-vdW-DF2": 0.982, "PBEsol": 0.983}, "force_constant_eV_per_Å2": 45.3, "hydrogen_bond": "2.26 Å from H to O"}, {"assignment": "O–H stretch of hydrogen-bonded OH on Ga and In", "at": "O76", "modes": 1, "harmonic_per_cm": {"r²SCAN+rVV10": 3637, "rev-vdW-DF2": 3509, "PBEsol": 3488}, "with_anharmonicity_per_cm": 3435, "harmonic_with_D_per_cm": 2649, "bond_Å": {"r²SCAN+rVV10": 0.972, "rev-vdW-DF2": 0.983, "PBEsol": 0.985}, "force_constant_eV_per_Å2": 45.5, "hydrogen_bond": "1.98 Å from H to F"}, {"assignment": "O–H stretch of hydrogen-bonded OH on Ga and In", "at": "O103", "modes": 1, "harmonic_per_cm": {"r²SCAN+rVV10": 3261, "rev-vdW-DF2": 3101, "PBEsol": 2998}, "with_anharmonicity_per_cm": 2984, "harmonic_with_D_per_cm": 2380, "bond_Å": {"r²SCAN+rVV10": 0.988, "rev-vdW-DF2": 1.002, "PBEsol": 1.009}, "force_constant_eV_per_Å2": 37.6, "hydrogen_bond": "1.75 Å from H to O"}, {"assignment": "bend of OH on Ga and In", "at": "O103", "modes": 1, "harmonic_per_cm": {"r²SCAN+rVV10": 1111, "rev-vdW-DF2": 1103, "PBEsol": 1128}, "harmonic_with_D_per_cm": 814}, {"assignment": "bend of OH on Ga and In", "at": "O76", "modes": 1, "harmonic_per_cm": {"r²SCAN+rVV10": 1032, "rev-vdW-DF2": 1007, "PBEsol": 1015}, "harmonic_with_D_per_cm": 771, "normal_intensity_km_per_mol": {"r²SCAN+rVV10": 1.5, "rev-vdW-DF2": 1.5, "PBEsol": 1.5}}, {"assignment": "bend of OH on Ga and W", "at": "O66", "modes": 1, "harmonic_per_cm": {"r²SCAN+rVV10": 940, "rev-vdW-DF2": 917}, "harmonic_with_D_per_cm": 745}, {"assignment": "bend of OH on two Zn", "at": "O61", "modes": 1, "harmonic_per_cm": {"r²SCAN+rVV10": 893, "rev-vdW-DF2": 890, "PBEsol": 883}, "harmonic_with_D_per_cm": 670, "normal_intensity_km_per_mol": {"r²SCAN+rVV10": 0.2, "rev-vdW-DF2": 1.4, "PBEsol": 11}}, {"assignment": "W–O stretch of O on Ga and W", "at": "O97", "share_percent": 70, "mixed_with": "Ga–O stretch of O on Ga and W (18%)", "modes": 1, "harmonic_per_cm": {"r²SCAN+rVV10": 873, "rev-vdW-DF2": 837, "PBEsol": 851}, "harmonic_with_D_per_cm": 875, "bond_Å": {"r²SCAN+rVV10": 1.797, "rev-vdW-DF2": 1.808, "PBEsol": 1.802}, "force_constant_eV_per_Å2": 29.9}, {"assignment": "bend of OH on Ga and In", "at": "O103", "share_percent": 75, "mixed_with": "bend of OH on two Zn (16%)", "modes": 1, "harmonic_per_cm": {"r²SCAN+rVV10": 842, "rev-vdW-DF2": 856, "PBEsol": 887}, "harmonic_with_D_per_cm": 602, "normal_intensity_km_per_mol": {"r²SCAN+rVV10": 0.3, "rev-vdW-DF2": 5.9, "PBEsol": 1.3}}, {"assignment": "bend of OH on Ga and W", "at": "O66", "share_percent": 43, "mixed_with": "W–F stretch of F on W (43%)", "modes": 1, "harmonic_per_cm": {"r²SCAN+rVV10": 695, "rev-vdW-DF2": 662, "PBEsol": 677}}, {"assignment": "W–F stretch of F on W", "at": "F109", "share_percent": 53, "mixed_with": "bend of OH on Ga and W (34%)", "modes": 1, "harmonic_per_cm": {"r²SCAN+rVV10": 682, "rev-vdW-DF2": 649, "PBEsol": 658}, "bond_Å": {"r²SCAN+rVV10": 1.865, "rev-vdW-DF2": 1.878, "PBEsol": 1.868}, "force_constant_eV_per_Å2": 24.3}, {"assignment": "W–F stretch of F on W", "at": "F107 F109 F110 F112", "share_percent": 46, "mixed_with": "bend of OH on two Zn (34%)", "modes": 2, "harmonic_per_cm": {"r²SCAN+rVV10": 624, "rev-vdW-DF2": 615, "PBEsol": 636}, "range_per_cm": [609, 636], "by_field_per_cm": {"normal": 631, "in_plane": 624}, "bond_Å": {"r²SCAN+rVV10": 1.903, "rev-vdW-DF2": 1.915, "PBEsol": 1.905}, "force_constant_eV_per_Å2": 18.6}, {"assignment": "antisymmetric W–F stretch of F on W", "at": "F107", "share_percent": 75, "modes": 1, "harmonic_per_cm": {"r²SCAN+rVV10": 594, "rev-vdW-DF2": 577, "PBEsol": 584}, "harmonic_with_D_per_cm": 588, "bond_Å": {"r²SCAN+rVV10": 1.908, "rev-vdW-DF2": 1.92, "PBEsol": 1.914}, "force_constant_eV_per_Å2": 17.4}, {"assignment": "bend of OH on Ga and In", "at": "O76", "share_percent": 26, "modes": 2, "harmonic_per_cm": {"r²SCAN+rVV10": 487, "rev-vdW-DF2": 464, "PBEsol": 476}, "range_per_cm": [483, 491]}, {"assignment": "Ga–F stretch of F on Ga and W", "at": "F111", "share_percent": 36, "mixed_with": "Zn–O stretch of OH on two Zn (16%)", "coupling_percent": 4, "modes": 1, "harmonic_per_cm": {"r²SCAN+rVV10": 470, "rev-vdW-DF2": 449, "PBEsol": 448}, "harmonic_with_D_per_cm": 471, "bond_Å": {"r²SCAN+rVV10": 1.948, "rev-vdW-DF2": 1.968, "PBEsol": 1.967}, "force_constant_eV_per_Å2": 6.1}, {"assignment": "Ga–O stretch of O on Ga and W", "at": "O97", "share_percent": 62, "coupling_percent": 4, "modes": 1, "harmonic_per_cm": {"r²SCAN+rVV10": 457, "rev-vdW-DF2": 435, "PBEsol": 444}, "bond_Å": {"r²SCAN+rVV10": 1.9, "rev-vdW-DF2": 1.916, "PBEsol": 1.895}, "force_constant_eV_per_Å2": 7.2}], "strongest_left_out_for_their_coupling": ["skeletal bend at W on five F and two O", "Ga–O stretch of OH on Ga and In", "W–F stretch of F on Ga and W", "In–O stretch of OH on Ga and In", "Zn–O stretch of OH on two Zn"], "agreement": "rev-vdW-DF2's wavenumbers lie a mean 3.2% below r²SCAN+rVV10's, and it agrees on the order of 37 of 38 pairs of bands 20 to 200 cm⁻¹ apart. PBEsol's wavenumbers lie a mean 2.2% below r²SCAN+rVV10's, and it agrees on the order of 31 of 33 pairs of bands 20 to 200 cm⁻¹ apart."}, "difference_spectrum": {"about": "r²SCAN+rVV10's harmonic spectrum of the moving groups alone, after the step less before, for a field along the normal, with Gaussian lines 20 cm⁻¹ wide at half height. These are its largest peaks above 1150 cm⁻¹ that come from the bands given, each as the km/mol of one line of the same height. A band that only shifts makes a loss beside a gain, though one of the two can be too low or too weak to be listed. Gases aren't included. Nor are any groups that were held, whose intensities can change by as much or more, as an adsorbate screens or turns them.", "peaks": [{"per_cm": 3814, "mostly": "O–H stretch of OH on Ga"}, {"per_cm": 3767, "mostly": "O–H stretch of OH on Ga and In"}, {"per_cm": 3700, "mostly": "O–H stretch of hydrogen-bonded OH on two Zn"}, {"per_cm": 3646, "mostly": "O–H stretch of weakly hydrogen-bonded OH on Ga and W"}, {"per_cm": 3369, "mostly": "O–H stretch of hydrogen-bonded OH on Ga and In"}, {"per_cm": 3261, "mostly": "O–H stretch of hydrogen-bonded OH on Ga and In"}], "held_groups": "By PBEsol's forces in fields of ±0.1 V/Å, and with each bond as a local mode, the held bonds' stretches' summed normal intensity goes from 51 to 57 km/mol for 3 O–H."}, "run_times": ["r²SCAN+rVV10 relaxation in VASP, after a rough warm-up in PBEsol, 2 runs (105 to 110 atoms): 1,700 to 5,800 s each on 32 vCPUs (AMD EPYC).", "r²SCAN+rVV10 force constants and dipole derivatives by finite differences in VASP, after a rough warm-up in PBEsol, 12 runs (105 to 110 atoms): 2,916 to 10,626 s each on 32 vCPUs (AMD EPYC, Intel Xeon).", "rev-vdW-DF2 relaxation in VASP, after a rough warm-up in PBEsol, 2 runs (105 to 110 atoms): 3,848 to 6,753 s each on 16 vCPUs (AMD EPYC).", "rev-vdW-DF2 force constants and dipole derivatives by finite differences in VASP, after a rough warm-up in PBEsol, 10 runs (105 to 110 atoms): 2,237 to 14,450 s each on 16 vCPUs (AMD EPYC, Intel Xeon).", "PBEsol relaxation in VASP, after a rough warm-up in PBEsol, 2 runs (105 to 110 atoms): 1,062 to 2,469 s each on 16 vCPUs (AMD EPYC).", "PBEsol force constants and dipole derivatives by finite differences in VASP, after a rough warm-up in PBEsol, 10 runs (105 to 110 atoms): 888 to 9,304 s each on 16 vCPUs (AMD EPYC).", "PBEsol Born charges by perturbation theory in VASP, after a rough warm-up in PBEsol, 2 runs (105 to 110 atoms): 4,690 to 12,893 s each on 16 vCPUs (AMD EPYC, Intel Xeon).", "PBEsol forces in two fields along the normal in VASP, after a rough warm-up in PBEsol, 2 runs (105 to 110 atoms): 698 to 925 s each on 16 vCPUs (AMD EPYC)."]}